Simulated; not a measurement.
{"formula": "GaP", "space_group": "P6_3mc", "property": "point defect", "of": {"defect": "Ga on P's site"}, "method": {"name": "r²SCAN supercell at one k-point, searched from several starting structures in PBEsol, corrected for its size, and set against HSE06's band edges", "program": "VASP 6.6.1, with our DFT code for the band edges and the permittivity, and pydefect 0.10.1 for the correction", "known_error": "This sort of defect wasn't checked systematically, but donors' levels deeper than 0.1 eV were 0.4 eV from measured ones on average, and anion vacancies' 0.6 eV; formation energies were 0.5 eV off for Schottky and Frenkel pairs, nearly all in halides, and a like calculation of neutral oxygen vacancies was 0.8 eV off."}, "notes": ["Charges from +4 to −2 were calculated, in a supercell of 48 atoms whose images lie 10.0 Å apart. There, at one mean-value k-point, away from Γ, VASP relaxed 21 defect structures with PBEsol, and then, with r²SCAN, the best at each charge that the defect held. A relaxation stops, often at its first step in the second functional, once it is predicted to gain under 4 meV more in the first or 8 meV in the second, and that gain is counted. One that runs out of steps may have up to 50 meV left. The size correction (after Kumagai and Oba) uses a static permittivity of 10.9 to 11.6 by axis.", "Only the nearest neighbours are listed, so longer bonds may be left out.", "The remaining notes are on the crystal's structure and ground state.", "The gap in r²SCAN is typically 20 to 30% too narrow, by our tests."], "caution": "Some of these results are doubtful; see the notes after them.", "values": {"host_band_gap_eV": 2.17, "stable_charges": [1, 0, -1, -2], "transition_levels": [{"charges": "+1/0", "above_valence_band_eV": 0.32, "below_conduction_band_eV": 1.85}, {"charges": "0/-1", "above_valence_band_eV": 0.7, "below_conduction_band_eV": 1.46}, {"charges": "-1/-2", "above_valence_band_eV": 1.19, "below_conduction_band_eV": 0.97}], "formation_energy_with_fermi_level_at_valence_band_top_eV": {"+1": 1.61, "0": 1.92, "-1": 2.62, "-2": 3.82}, "formation_energy_with_fermi_level_in_mid_gap_eV": 1.54, "growth_for_these_energies": {"favours_the_defect": "most", "chemical_potentials_from_elements_at_0_K_eV": {"Ga": 0.0, "P": -1.03}, "in_equilibrium_with": ["elemental Ga"]}, "opposite_growth": {"chemical_potentials_from_elements_at_0_K_eV": {"Ga": -1.03, "P": 0.0}, "in_equilibrium_with": ["elemental P"], "adds_to_formation_energy_eV": 2.06}, "unpaired_electrons": {"+1": 1, "0": 0, "-1": 1, "-2": 0}, "capture_of_a_carrier": {"charge_before": -2, "captures": "hole", "zero_phonon_line_eV": 1.19, "relaxation_energy_eV": 0.21, "mean_phonon_energy_meV": 29, "huang_rhys_factor": 7.4, "classical_barrier_to_nonradiative_capture_eV": 1.12, "emission_peak_if_radiative_eV": 0.98, "emission_width_at_300_K_eV": 0.26}}, "structure": {"cell": {"a": 3.844, "c": 6.334}, "sites": [["Ga", "2b", "1/3", "2/3", 0], ["P", "2b", "1/3", "2/3", 0.3739]], "relaxed_in": "r²SCAN", "starting_structure": "a calculated one from the Open Quantum Materials Database"}, "ground_state": {"method": "r²SCAN", "program": "our DFT code", "energy_above_hull_meV_per_atom": 10, "magnetic_order": "none"}, "notes_on_the_results": {"notes": ["Aligned by the mean electrostatic potential, HSE06's valence-band top lies 0.24 eV below r²SCAN's, and its conduction-band bottom 0.19 eV above r²SCAN's, whose gap is 1.73 eV with the supercell's settings. Unless it is said below, a deep level stays put while those edges move, so its depth changes by that edge's shift.", "At a charge of −2, it has 4 Ga at 2.33 Å, where P had 4 Ga at 2.36 Å. At a charge of −1, with one unpaired electron and 46% of the atoms' spin on two Ga, it has 4 Ga at 2.34 to 2.45 Å, where P had 4 Ga at 2.36 Å. At a charge of 0, it has 4 Ga at 2.35 to 2.64 Å, where P had 4 Ga at 2.36 Å. At a charge of +1, with one unpaired electron and 54% of the atoms' spin on three Ga, it has 4 Ga at 2.41 to 2.68 Å, where P had 4 Ga at 2.36 Å.", "At a charge of −2 the defect can capture a hole from the valence-band top, which frees 1.19 eV. The atoms then move, by 1.9 amu^½ Å in mass-weighted distance, and give 0.21 eV to phonons, so the emission peaks at 0.98 eV. Of that relaxation, 0.04 eV is the correction for the cell's size, mostly for the ions' polarisation beyond it. The motion and its forces are only those within the cell. By the forces that set off that motion, the phonons' mean energy is 29 meV, and so the Huang–Rhys factor is 7.4. That makes the band 0.19 eV wide at half its height in the cold, and 0.26 eV at 300 K. The two states' parabolas cross 1.1 eV up, which is the classical barrier to capture without light. Any error in HSE06's gap passes into these energies. Stiff modes rule the phonons' mean energy, so the Huang–Rhys factor is a lower bound. In our tests in GaN, this method's emission peaks were 0.15 to 0.9 eV too low.", "These numbers aren't settled, and are only for information. With the Fermi level at the valence-band top, the formation energy came out at 2.48 eV at a charge of +3 and 1.98 eV at +2.", "With the Fermi level at the valence-band top, the formation energy is 3.17 eV at a charge of +4. By these runs that charge is never stable, and in a larger cell the defect may not keep it.", "With the Fermi level less than 0.26 eV below the conduction-band bottom its energy is below zero, so it would form until it had pushed the Fermi level back.", "The remaining notes are on the crystal's structure and ground state.", "The crystal lies 10 meV per atom above another structure of this formula, a measured one (COD 9008846) in space group F-43m."]}, "run_times": {"this_property": ["Our DFT code, r²SCAN single point (4 atoms, 144 k-points): 5 s on 4 vCPUs (Intel Xeon Platinum 8375C).", "Our DFT code, HSE06 single point with band energies (4 atoms, 144 k-points, bands at 2 k-points): 13 s on 16 vCPUs (AMD EPYC).", "Our DFT code, r²SCAN single point with band energies (4 atoms, 320 k-points, bands at 4 k-points): 5 s on 4 vCPUs (AMD EPYC).", "Our DFT code, r²SCAN DFPT Γ-point phonons, permittivity and Born charges with their ground state (4 atoms, 245 k-points, 600-point k-mesh for the density and further k-points of its own for the field's response): 34 s on 4 vCPUs (AMD EPYC).", "pydefect, finite-size charge corrections, 30 runs: 2 to 4 s each on 4 vCPUs, summing to 77 s.", "Its runs, timed or not, include those on the perfect crystal, and any on an element, but not those behind its hull of competing phases."]}}